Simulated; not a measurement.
{"formula": "Rb2LaPaTe4", "space_group": "P2/m", "property": "plasma frequency and Fermi velocity", "method": {"name": "r²SCAN+rVV10", "program": "The DFT code and BoltzTraP2 26.3.1", "known_error": "In our tests on 28 metals, its plasma frequencies missed the measured ones by 13% in the median and were mostly too high, most of all in the magnets Fe and FeSn, at 1.7 and 2.6 times the measured."}, "notes": ["BoltzTraP2 interpolated the bands from 259 irreducible k-points. The sums over the Fermi surface are at 300 K, without spin–orbit coupling. The plasma frequency is Drude's, unscreened. All electrons are taken to have one mean free path λ, which isn't calculated. Correlations that make electrons heavier are left out.", "In reality an actinide's 5f bands are much changed by spin–orbit coupling and by correlation, which are left out, so these figures are only a rough guide wherever those bands reach the Fermi level.", "These are the figures of the magnetic order that is given, and can change much with that order.", "The remaining notes are on the crystal's structure and ground state.", "Few compounds of Pa have been made, so a missing competing phase is likelier than usual.", "A partly filled 5f shell has several states in r²SCAN, and a calculation can end in one that is up to 0.1 eV per atom above the lowest, with another gap and another ranking of the magnetic orders. In our tests, r²SCAN's volumes for metals with moments on uranium, plutonium or americium ran from 6% too small to 15% too large.", "The ground state's moments on protactinium are the spins alone, without the orbital moments that spin–orbit coupling brings. The real moments on protactinium, and their order, may be quite different, and in many such metals they vanish.", "DFT can miss strong correlation in the 5f bands of protactinium, so the real states at the Fermi level may be quite different.", "r²SCAN+rVV10 can give a metal moments that are too large, or that the real one lacks, and can choose the wrong order."], "caution": "Some of these results are doubtful; see the notes after them.", "values": {"plasma_frequency_eV": 0.64, "rms_fermi_velocity_1e5_m_per_s": 1.5, "resistivity_times_mean_free_path_1e-16_ohm_m2": 197, "lowest_plasma_frequency_eV": 0.31, "highest_plasma_frequency_eV": 0.83, "resistivity_times_mean_free_path_along_best_axis_1e-16_ohm_m2": 119, "resistivity_times_mean_free_path_along_worst_axis_1e-16_ohm_m2": 887}, "structure": {"cell": {"a": 8.056, "b": 4.569, "c": 8.885, "beta": 107.02}, "sites": [["Rb", "1a", 0, 0, 0], ["Rb", "1e", 0.5, 0.5, 0], ["La", "1f", 0, 0.5, 0.5], ["Pa", "1g", 0.5, 0, 0.5], ["Te", "2m", 0.244, 0, 0.7108], ["Te", "2n", 0.2686, 0.5, 0.2909]], "relaxed_in": "r²SCAN+rVV10", "starting_structure": "a calculated one from the Alexandria database"}, "ground_state": {"method": "r²SCAN+rVV10", "program": "dft", "energy_above_hull_meV_per_atom": 21, "magnetic_order": "antiferromagnetic", "kind_of_order_is_decided_in_this_method": false}, "notes_on_the_results": {"notes": ["The plasma frequency is 0.83 eV at 2° from a, 0.67 along b and 0.31 at 2° from the normal to the ab plane, with a root mean square of 0.64. On their own k-mesh, these sums have 0.27 states per eV and atom at the Fermi level.", "The resistivity times λ is 119 × 10⁻¹⁶ Ω m² along a, 175 along b and 887 normal to the ab plane, with a harmonic mean of 197.", "In this method it has few carriers, whose number rests on a slight overlap of the bands, so these figures are only rough.", "The remaining notes are on the crystal's structure and ground state.", "The magnetic order is undecided, since the lowest states are too close to rank with confidence.", "Spin–orbit coupling takes the ground state's density of states at the Fermi level from 0.28 to 0.63 per eV per atom. So large a change may come from a sharp peak, and is then unreliable."]}, "run_times": {"this_property": ["r²SCAN+rVV10 single point with band energies, 5 runs (16 atoms, 144 k-points, spin-polarised): from 86 s (bands at 259 k-points) to 4.2 min (bands at 320 k-points) on 16 vCPUs (Intel Xeon), summing to 12 min.", "BoltzTraP2, band interpolation and Boltzmann transport, 3 runs (16 atoms, 12 bands): from 2 s (99 irreducible k-points) to 3 s (39 irreducible k-points) on 4 vCPUs (AMD EPYC), summing to 7 s.", "Together these used 3.2 vCPU-hours."]}}